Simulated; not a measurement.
{"material": "amorphous Zr₇₆Ni₂₄", "nominal_atomic_percent": {"Ni": 24.0, "Zr": 76.0}, "how_its_cells_were_made": "The learned potential PET-MAD-S 1.6 cooled 6 melts of about 100 atoms (starting temperature 1800 to 2100 K) at 14 to 16 K/ps, with its pressure corrected to DFT's, to 45% of their starting temperature, and then to 300 K in a few ps. VASP, in r²SCAN at one k-point, without spin, then relaxed each glass's atoms and volume at 0 K. So fast a quench leaves more disorder than a real glass has, and the composition may really crystallise or unmix.", "cell": "Number 2 of 6. One cell's values scatter about the glass's.", "atoms_in_the_cell": {"Ni": 24, "Zr": 76}, "structure": {"method": "A learned potential's quench, relaxed in r²SCAN by VASP.", "cubic_cell_side_angstrom": 12.611, "positions_angstrom": {"Ni": [[10.69, 2.9, 12.18], [5.96, 3.66, 1.45], [4.42, 9.57, 3.22], [3.18, 2.57, 11.94], [5.54, 6.21, 1.89], [8.79, 0.23, 8.34], [9.55, 11.81, 1.4], [0.19, 9.73, 9.16], [3.59, 2.22, 9.33], [9.4, 4.86, 0.52], [1.96, 7.7, 5.92], [0.52, 8.08, 2.23], [8.15, 7.3, 1.05], [3.94, 2.11, 5.33], [7.84, 7.69, 8.21], [3.27, 4.86, 8.62], [11.29, 8.61, 4.04], [12.23, 2.21, 8.19], [5.31, 11.07, 6.71], [6.51, 8.53, 6.52], [4.5, 9.7, 11.8], [9.02, 11.39, 6.02], [9.05, 11.12, 10.11], [1.27, 10.13, 0.82]], "Zr": [[7.91, 5.12, 2.64], [0.25, 6.55, 4.61], [0.96, 2.77, 1.12], [7.12, 8.33, 10.62], [1.06, 0.08, 9.12], [7.58, 5.35, 9.31], [2.16, 9.92, 10.79], [1.94, 3.05, 4.08], [11.66, 10.34, 1.86], [3.79, 0.14, 10.88], [1.12, 5.55, 2.18], [2.72, 7.96, 0.81], [11.12, 4.2, 9.58], [10.57, 0.98, 6.49], [9.07, 9.67, 12.6], [8.55, 2.22, 1.53], [6.62, 7.48, 4.15], [5.97, 8.7, 1.19], [6.22, 1.63, 3.47], [11.67, 1.36, 3.71], [11.98, 5.11, 12.4], [1.95, 5.55, 10.85], [3.69, 11.13, 1.29], [1.98, 10.48, 7.32], [11.75, 3.63, 5.89], [7.32, 5.5, 6.15], [10.76, 1.16, 9.98], [12.16, 8.49, 6.76], [4.92, 3.99, 10.5], [3.52, 7.07, 3.39], [10.63, 7.1, 1.91], [5.25, 6.66, 8.08], [7.51, 10.57, 8.01], [12.27, 7.24, 9.58], [6.41, 11.16, 11.17], [8.84, 12.6, 3.71], [11.02, 3.99, 2.6], [9.9, 8.93, 9.32], [6.55, 1.19, 9.33], [1.67, 9.69, 3.86], [11.36, 0.79, 0.66], [5.35, 3.32, 7.21], [6.75, 11.78, 1.64], [11.58, 11.04, 11.18], [8.79, 3.05, 4.7], [9.9, 6.05, 4.7], [6.77, 5.59, 12.34], [8.62, 0.28, 11.77], [4.46, 7.18, 11.1], [3.22, 5.45, 5.97], [11.49, 11.01, 4.8], [7.04, 0.73, 6.31], [0.62, 5.46, 7.66], [1.41, 12.54, 12.38], [8.76, 9.43, 2.91], [1.05, 2.62, 10.63], [12.43, 8.19, 12.22], [8.37, 3.25, 11.14], [9.17, 8.81, 5.89], [1.04, 0.37, 5.89], [9.61, 6.66, 11.31], [3.68, 4.82, 0.75], [10.12, 6.2, 7.64], [6.0, 1.64, 12.41], [11.16, 11.25, 7.94], [5.11, 4.33, 3.91], [4.14, 8.9, 5.83], [2.04, 2.82, 7.43], [3.89, 12.2, 4.46], [4.0, 0.36, 7.54], [3.73, 1.67, 1.69], [1.39, 0.06, 2.82], [2.47, 7.72, 8.48], [8.84, 3.1, 7.76], [4.68, 9.77, 8.93], [6.56, 10.55, 4.54]]}}, "density": {"method": "The volume that VASP's r²SCAN gave after the learned potential's quench.", "known_error": "Against 31 measured amorphous metals it was 3% high on average, and its root-mean-square error in a change was 9%.", "g_per_cm3": 6.91}, "resistivity": {"method": "Calculated by the Kubo–Greenwood formula, in r²SCAN without spin, by our plane-wave PAW DFT code, at 500 eV on a shifted 3×3×3 mesh. The formula's delta function is broadened to a half-width of 0.1 eV at 1/e of its height. The conductivity is averaged over the axes. The structure is VASP's relaxed one, with no thermal motion, so the temperature enters only by the Fermi function. Spin–orbit coupling, localisation beyond the cell, and a real sample's impurities, voids and surfaces are left out.", "known_error": "It narrowly missed our bar on 93 measured amorphous metals with under 40% of Mn, Fe and Co. It was about 10% low on average, and the root-mean-square error of the logarithm was 26% (32% among films), against 53% for one constant. By a split made afterwards, the 71 that are based on transition metals give 21% against 28%, with 83% of clearly different pairs in the right order, where our bar is 85%. All ten that measure over 300 µΩ cm came out at 0.4 to 0.7 of that. Only one of the 93 held nitrogen, and none was a boride or phosphide of an early transition metal.", "cautions": ["Some of these results are doubtful; see the notes after them."], "at_300_k_microohm_cm": 156.0, "at_other_broadenings_microohm_cm": {"0.05 eV": 162.0, "0.2 eV": 151.0, "0.4 eV": 147.0}, "notes_on_the_results": {"cautions": ["In this cell, the program found no broadening at which the conductivity is level at 300 K.", "Among the checked alloys that were calculated at 100 to 200 µΩ cm, one constant did as well as this method (22%), so a small difference from another such alloy may not be real."]}}, "density_of_states": {"method": "Our sums over the same levels, in r²SCAN without spin, by our plane-wave PAW DFT code, each broadened by exp(−x²/s²) with s = 0.15 eV, and counting both spins.", "known_error": "It wasn't checked against measurements. A measured Sommerfeld coefficient is larger than the bare one, by the electrons' coupling to vibrations and spins.", "at_the_fermi_level_per_ev_and_atom": 1.0}, "run_times": ["r²SCAN ground state and Kubo–Greenwood sums in our DFT code (100 atoms): 403 s on 16 vCPUs (AMD EPYC)."]}